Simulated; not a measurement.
{"formula": "K3Ca2OsO6", "space_group": "C2/m", "property": "magnetic ordering temperature, exchange couplings and magnons", "method": {"name": "r²SCAN fit to collinear orders' energies, with a classical Monte Carlo", "program": "The DFT code and UppASD 6.0.2", "known_error": "On insulators in our tests, it came within a quarter of the measured ordering temperature for 8 of 17, and was mostly too high."}, "notes": ["These values belong to the calculated collinear order, which may well not be the real one, and another order would have others.", "The couplings are from the energies of collinear orders, with the relaxed crystal held. 10 runs were made, in cells of up to 24 atoms. The k-meshes have 30 to 32 points.", "They are fitted to E = −Σ J e·e over pairs of unit vectors, so a positive J favours parallel spins. There are 5 couplings, out to 7.9 Å, which take in those of longer bonds. They have as many terms as there are energies, so nothing tests the fit.", "The model leaves out anisotropy, which can hold a collinear order against a small gain.", "The Curie–Weiss temperature is much rougher than an ordering temperature, and can have the wrong sign where couplings compete.", "A coupling's neighbours are the number of such pairs that an atom of its first site has, on average.", "With the same couplings, quantum spins S would have mean-field and Curie–Weiss temperatures (S + 1)/S times as large as these classical ones.", "The values leave out spin–orbit coupling.", "The remaining notes are on the crystal's structure and ground state.", "With spin–orbit coupling a gap in r²SCAN is usually too narrow, so it needn't be nearer the real one than the gap without.", "The magnetic orders were compared without spin–orbit coupling, which is strong on Os, and can change which is lowest.", "r²SCAN can choose the wrong magnetic order, or give one to a crystal that really has none."], "caution": "Some of these results are doubtful; see the notes after them.", "values": {"neel_temperature_K": null, "mean_field_temperature_K": null, "curie_weiss_temperature_K": -40, "model_keeps_the_order": false, "magnon_bandwidth_meV": null, "mean_spins_with_what_they_induce_μB": {"Os": 3.0}, "chief_couplings": [{"pair": "Os–Os", "distance_Å": 5.79, "neighbours": 4, "spins": "opposed", "J_meV": -1.35}, {"pair": "Os–Os", "distance_Å": 5.79, "neighbours": 2, "spins": "parallel", "J_meV": -1.33}, {"pair": "Os–Os", "distance_Å": 6.37, "neighbours": 2, "spins": "opposed", "J_meV": -0.54}, {"pair": "Os–Os", "distance_Å": 7.19, "neighbours": 2, "spins": "opposed", "J_meV": -0.6}, {"pair": "Os–Os", "distance_Å": 7.93, "neighbours": 4, "spins": "parallel", "J_meV": 0.02}]}, "structure": {"cell": {"a": 5.797, "b": 10.031, "c": 6.369, "beta": 107.77}, "sites": [["K", "2a", 0, 0, 0], ["K", "4g", 0, 0.331, 0], ["Ca", "4h", 0, 0.1665, 0.5], ["Os", "2d", 0, 0.5, 0.5], ["O", "4i", 0.2734, 0, 0.685], ["O", "8j", 0.2064, 0.3553, 0.6843]], "relaxed_in": "r²SCAN", "starting_structure": "a calculated one from the Alexandria database"}, "ground_state": {"method": "r²SCAN", "program": "dft", "energy_above_hull_meV_per_atom": 0, "magnetic_order": "antiferromagnetic"}, "notes_on_the_results": {"notes": ["All of one atom's couplings add up to: Os +5.08 meV. In such a sum each counts as positive where it favours this order. In the model, parallel spins lie 7.7 meV per spin above this order, with the structure held.", "Cooled in UppASD, the model ends in a spiral or canted state, 0.20 meV per spin below this order. That gain is 7.4% of the cooled state's energy. In that state the Os–Os pairs at 5.79 Å that are parallel in this order have a mean cosine of 0.00, and the Os–Os pairs at 5.79 Å that are opposed in this order have a mean cosine of −0.71.", "In a classical Monte Carlo (UppASD) the cooled state orders at 12 K, against 21 K in mean field. Since that state isn't the collinear order that was calculated, neither of its temperatures is given as a value.", "The remaining notes are on the crystal's structure and ground state.", "Without a U, the gap in r²SCAN of a compound with moments on an open d shell can be several times too narrow."]}, "run_times": {"this_property": ["r²SCAN single point, 2 runs (24 atoms, 30 k-points, spin-polarised): 28 to 31 s each on 4 vCPUs (Intel Xeon).", "r²SCAN single point, 8 runs (24 atoms, 32 k-points, spin-polarised): 8 to 36 s each on 16 vCPUs (Intel Xeon), summing to 1.9 min.", "UppASD, classical Heisenberg Monte Carlo temperature scan with the model's ground state (2 spins and 14 couplings per cell, supercells of some thousands of spins): 24 s on 16 vCPUs (AMD EPYC).", "Together these used 42 vCPU-minutes."]}}